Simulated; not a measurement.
{"formula": "NaAu2", "space_group": "Fd-3m", "property": "surface energy and work function", "of": {"face": "(1 0 0)", "termination": "half a plane of Na, with 2 Au at 0.98 Å beneath it as cut"}, "method": {"name": "r²SCAN on a slab", "program": "dft", "known_error": "In our r²SCAN tests, work functions were 0.2 eV too low on average and up to 0.7 (37 faces of 16 crystals), and five elements' mean surface energies within 21% of measurement; compounds' are untested."}, "notes": ["The surface stress is rough: in our test on one face of a metal, it went from 0.8 to 1.9 N/m with the mesh and the thickness.", "The cut leaves half of one plane on each side, and a face that ends in a whole plane can have very different values.", "The cut breaks 32.5 Na–Au (3.25 Å), 13.0 Au–Au (2.77 Å) and 6.5 Na–Na (3.40 Å) bonds per nm², for the two new faces together.", "The slab is bare and stoichiometric. A learned potential (PET-OMat) chose its cut and starting positions, from which r²SCAN relaxed it. A reconstruction may have been missed, and no other thickness was tried.", "The values leave out spin–orbit coupling."], "caution": "The crystal's structure or ground state is in some doubt; see the notes after the results.", "values": {"surface_energy_J_per_m2": 0.77, "work_function_eV": 3.63, "tensile_surface_stress_averaged_over_directions_N_per_m": 0.7, "outer_atoms_move_out_from_slab_middle_A": {"Na": -0.11}}, "structure": {"origin_choice": 2, "cell": {"a": 7.846}, "sites": [["Na", "8a", 0.125, 0.125, 0.125], ["Au", "16d", 0.5, 0.5, 0.5]], "relaxed_in": "r²SCAN", "starting_structure": "a measured one from the Crystallography Open Database", "slab": {"atoms": 48, "thickness_A": 15.7, "surface_cell": {"a": 7.85, "b": 7.85, "gamma": 90.0}}}, "ground_state": {"method": "r²SCAN", "program": "dft", "energy_above_hull_meV_per_atom": 0, "magnetic_order": "none"}, "notes_on_the_results": {"notes": ["Another cut of this face gives 0.78 J/m², as the mean of its two sides.", "Another cut of this face gives 0.76 J/m².", "The remaining notes are on the crystal's structure and ground state.", "Learned potentials relaxed some other structures of this formula and put them higher, and DFT didn't calculate them, so one may still be lower."]}, "run_times": {"this_property": ["The learned potential PET-OMat, first guess at the structure, which DFT may not use (6 atoms): 7 s on 4 vCPUs (Intel Xeon).", "The learned potential PET-OMat, screening and relaxations of candidate slabs, 3 runs (at most 112 atoms): from 35 s (1 face) to 1.8 min (7 faces) on 16 vCPUs, summing to 3.0 min.", "r²SCAN relaxation in a fixed cell, 7 runs (cell with vacuum, 4 steps): from 18 s (24 atoms, 49 k-points) to 90 s (36 atoms, 28 k-points) on 16 vCPUs, summing to 6.0 min.", "r²SCAN single point, 10 runs: from 8 s (18 atoms, 100 k-points, cell with vacuum) to 2.7 min (48 atoms, 49 k-points, cell with vacuum) on 16 vCPUs, summing to 12 min.", "r²SCAN single point, 3 runs (6 atoms): from 59 s (1,500 k-points) to 1.8 min (1,680 k-points) on 4 vCPUs (Intel Xeon), summing to 3.9 min.", "Together these used 5.9 vCPU-hours.", "These runs were for 7 cuts of its faces together."]}}